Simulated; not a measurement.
{"formula": "Tl2CdF8", "space_group": "C2/m", "property": "orbital make-up of the electronic states", "method": {"name": "r²SCAN, with Löwdin's projections of the states", "program": "our DFT code", "known_error": "In our tests on 61 crystals, our DFT code and VASP agreed within 0.05 eV on a centre and 1 point on a share nine times in ten, but another choice of orbitals often changes a share by 10 to 60% of itself, and typically moves a centre by 0.1 eV, or by 0.3 for an early metal's d and 0.7 for a metal's p."}, "notes": ["Our DFT code projects the states on free atoms' orbitals, made orthogonal by Löwdin's method, and our own script averages over energy, so counts and shares are approximate.", "A shell's centre is the mean energy of the middle 80% of its filled states, over all its element's atoms, and its marks are the means around their 10% and 90% points. Its count includes its share of the bonds, so a formally empty shell has one too.", "What a shell has below the lowest energy that is counted, as in the 2s bands of N, O and F, is left out, so its count can be short.", "In our tests against measurement (in arXiv:1505.05245 and arXiv:2007.11150), r²SCAN put the d states of Zn and Cd 1.6 to 3.2 eV too high.", "Energies are from the valence-band top, and states are counted down to −12 eV, or −17 for Tl 6s and Cd 4d. A shell may have gaps between its marks, so its centre is a mean and needn't be a level. Weight in a distant band can pull a mark far out, and the centre too.", "The shares of the highest filled and the lowest empty state are means over any states that are degenerate with them. Those within 0.3 eV can differ, since a flatter band nearby can outweigh that state.", "The rest of the states lies in shells that aren't named, such as most elements' outer s, or in no orbital, as between the atoms. Most metals' empty p shells aren't projected on, so their neighbours' counts and shares take in part of that weight.", "These states are calculated without spin–orbit coupling, which would split Tl 6p.", "The remaining notes are on the crystal's structure and ground state.", "The gap of a halide in r²SCAN is typically 25 to 35% too narrow, by our tests."], "values": {"filled_shells": {"Tl 6s": {"electrons_per_atom": 0.6, "centre_eV": -4.83, "lower_mark_eV": -5.7, "upper_mark_eV": -3.4}, "Tl 6p": {"electrons_per_atom": 0.5, "centre_eV": -2.58, "lower_mark_eV": -4.0, "upper_mark_eV": -1.5}, "Cd 4d": {"electrons_per_atom": 9.9, "centre_eV": -4.58, "lower_mark_eV": -5.4, "upper_mark_eV": -2.0}, "F 2p": {"electrons_per_atom": 5.6, "centre_eV": -1.71, "lower_mark_eV": -4.2, "upper_mark_eV": -0.6}}, "shares_within_0.3_eV_of_the_valence_band_top_percent": {"F 2p": 76, "Cd 4d": 17, "Tl 6s": 1, "the rest": 6}, "shares_within_0.3_eV_of_the_conduction_band_bottom_percent": {"Tl 6s": 53, "F 2p": 18, "Tl 6p": 2, "the rest": 28}, "shares_of_the_highest_filled_state_percent": {"F 2p": 73, "Cd 4d": 18, "Tl 6s": 2, "the rest": 6}, "shares_of_the_lowest_empty_state_percent": {"Tl 6s": 54, "F 2p": 15, "the rest": 31}}, "structure": {"cell": {"a": 9.32, "b": 6.939, "c": 5.32, "beta": 104.42}, "sites": [["Tl", "4i", 0.3221, 0, 0.5624], ["Cd", "2a", 0, 0, 0], ["F", "4i", 0.1634, 0, 0.7794], ["F", "4i", 0.4353, 0, 0.2505], ["F", "8j", 0.1478, 0.195, 0.2923]], "relaxed_in": "r²SCAN", "starting_structure": "a calculated one from the Alexandria database"}, "ground_state": {"method": "r²SCAN", "program": "our DFT code", "energy_above_hull_meV_per_atom": 33, "magnetic_order": "none"}, "run_times": {"this_property": ["Our DFT code, r²SCAN single point with density of states (11 atoms, 5×5×5 k-mesh, 1,100-point k-mesh for the density of states): 9 s on 16 vCPUs (AMD EPYC)."]}}